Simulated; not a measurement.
{"formula": "FeOTe", "space_group": "Pmma", "property": "lattice thermal conductivity", "of": {"temperature_K": 300}, "method": {"name": "harmonic phonons by finite displacements in r²SCAN+rVV10", "program": "Our DFT code for the forces and phonopy 4.13 for the interpolation, with our own scripts for the force constants and sums", "known_error": "In our tests of r²SCAN, 11 of 136 crystals with a measured structure had an imaginary mode, and in 7 crystals whose lowest mode was at 20i to 73i cm⁻¹, VASP's lay within 9 cm⁻¹ of it."}, "notes": ["The electrons are smeared by 0.15 eV, which weakens any anomaly that comes from the Fermi surface.", "The k-points can move a metal's low modes far: in our tests a denser mesh raised one by half in one metal, and made a large imaginary one real in another.", "Wavevectors q are in the reciprocal axes of the conventional cell.", "The values leave out spin–orbit coupling.", "The remaining notes are on the crystal's structure and ground state.", "Without a U, r²SCAN+rVV10 can turn an insulating oxide or halide with moments into a metal.", "r²SCAN+rVV10 can give a metal moments that are too large, or that the real one lacks, and can choose the wrong order."], "caution": "Some of these results are doubtful; see the notes after them.", "structure": {"cell": {"a": 4.439, "b": 5.799, "c": 3.898}, "sites": [["Fe", "2e", 0.25, 0, 0.2469], ["O", "2e", 0.25, 0, 0.7474], ["Te", "2f", 0.25, 0.5, 0.2504]], "relaxed_in": "r²SCAN+rVV10", "starting_structure": "a calculated one, made by putting other elements into a structure from the Materials Project or the Crystallography Open Database and relaxing it with the learned potential PET-OMat"}, "values": {"conductivity_W_per_m_K": null}, "ground_state": {"method": "r²SCAN+rVV10", "program": "our DFT code", "energy_above_hull_meV_per_atom": 217, "magnetic_order": "antiferromagnetic", "kind_of_order_is_decided_in_this_method": false}, "notes_on_the_results": {"notes": ["No conductivity was calculated, since the Boltzmann equation needs every phonon to be real.", "The imaginary modes weren't calculated again with more k-points, although too few can make one where the bands are steep.", "There are imaginary modes at 5 of the 8 wavevectors that were calculated. The lowest calculated mode is 132i cm⁻¹ at q = (1/2, 1/2, 1/2). It has 88% of its kinetic energy on O and 11% on Fe, and moves the atoms mostly along a. O moves furthest. So in r²SCAN the crystal would distort at 0 K, but that functional can invent such a mode in a magnetic metal. In our test it gave a stable ferromagnet (hcp Co) a mode of about 250i cm⁻¹ in two codes, where PBEsol has a real one at 266 cm⁻¹.", "The remaining notes are on the crystal's structure and ground state.", "The crystal's structure is within 0.1 Å of space group Cmmm.", "The crystal's relaxation began in space group P4/nmm with 6 atoms in the primitive cell, and didn't keep that symmetry.", "Another structure of this formula, one from Alexandria in space group Pm, lies 73 meV per atom below the crystal.", "Against the structure on which the magnetic orders were first compared, the lowest one's relaxation strains the crystal by up to 7.1%.", "The magnetic order is in doubt, since the runs that ranked the orders may have filled the orbitals differently."]}, "run_times": {"this_property": ["Our DFT code, r²SCAN+rVV10 single point, 28 runs (spin-polarised): from 19 s (12 atoms, 480 k-points) to 3.0 min (24 atoms, 240 k-points) on 16 vCPUs (AMD EPYC), summing to 40 min.", "phonopy, phonon spectrum and thermal properties from given force constants (6 atoms): 1 s on 4 vCPUs (Intel Xeon).", "phonopy, phonon density of states from given force constants (6 atoms): 2 s on 4 vCPUs (Intel Xeon).", "Together these used 11 vCPU-hours."]}}